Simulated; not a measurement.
{"formula": "La3Ti2TaO11", "space_group": "Pmc2_1", "property": "orbital make-up of the electronic states", "method": {"name": "r²SCAN, with Löwdin's projections of the states", "program": "our DFT code", "known_error": "In our tests on 61 crystals, our DFT code and VASP agreed within 0.05 eV on a centre and 1 point on a share nine times in ten, but another choice of orbitals often changes a share by 10 to 60% of itself, and typically moves a centre by 0.1 eV, or by 0.3 for an early metal's d and 0.7 for a metal's p."}, "notes": ["Our DFT code projects the states on free atoms' orbitals, made orthogonal by Löwdin's method, and our own script averages over energy, so counts and shares are approximate.", "A shell's centre is the mean energy of the middle 80% of its filled states, over all its element's atoms, and its marks are the means around their 10% and 90% points. Its count includes its share of the bonds, so a formally empty shell has one too.", "What a shell has below the lowest energy that is counted, as in the 2s bands of N, O and F, is left out, so its count can be short.", "Energies are from the valence-band top, and states are counted down to −12 eV. A shell may have gaps between its marks, so its centre is a mean and needn't be a level. Weight in a distant band can pull a mark far out, and the centre too.", "The shares of the highest filled and the lowest empty state are means over any states that are degenerate with them. Those within 0.3 eV can differ, since a flatter band nearby can outweigh that state.", "The rest of the states lies in shells that aren't named, such as most elements' outer s, or in no orbital, as between the atoms. Most metals' empty p shells aren't projected on, so their neighbours' counts and shares take in part of that weight.", "The d shell of La is wide enough to take in part of the neighbours' states, so its weight in the filled states can be too high.", "The f shell of La is empty in the free atom, so its count is mixed in from other states, and its weight in the filled states depends much on the projection.", "r²SCAN puts the empty f levels of La too low, so their share of the lowest empty states can be too high.", "These states are calculated without spin–orbit coupling, which would split Ta 5d.", "The remaining notes are on the crystal's structure and ground state.", "In a wide-gap oxide of Ti, V, Nb, Ta, Mo or W, the gap in r²SCAN is typically 0 to 15% below the measured edge of absorption, by our tests."], "structure": {"cell": {"a": 3.928, "b": 20.165, "c": 5.601}, "sites": [["La", "2a", 0, 0.0663, 0], ["La", "2a", 0, 0.2564, 0.4187], ["La", "2b", 0.5, 0.3749, 0.9068], ["Ti", "2b", 0.5, 0.077, 0.4987], ["Ti", "2b", 0.5, 0.2061, -0.0382], ["Ta", "2a", 0, 0.4375, 0.4509], ["O", "2a", 0, 0.0631, 0.5296], ["O", "2a", 0, 0.1943, 0.0025], ["O", "2a", 0, 0.3545, 0.6584], ["O", "2a", 0, 0.3806, 0.1817], ["O", "2a", 0, 0.4775, 0.7956], ["O", "2b", 0.5, 0.0143, 0.2392], ["O", "2b", 0.5, 0.1167, 0.8191], ["O", "2b", 0.5, 0.1485, 0.312], ["O", "2b", 0.5, 0.2562, 0.6978], ["O", "2b", 0.5, 0.2783, 0.1752], ["O", "2b", 0.5, 0.4364, 0.4844]], "relaxed_in": "r²SCAN", "starting_structure": "a calculated one from the Materials Project"}, "values": {"filled_shells": {"La 5d": {"electrons_per_atom": 1.1, "centre_eV": -2.52, "lower_mark_eV": -3.8, "upper_mark_eV": -0.9}, "La 4f": {"electrons_per_atom": 0.2, "centre_eV": -1.37, "lower_mark_eV": -3.1, "upper_mark_eV": -0.3}, "Ti 3d": {"electrons_per_atom": 2.0, "centre_eV": -2.81, "lower_mark_eV": -3.8, "upper_mark_eV": -1.2}, "Ta 5d": {"electrons_per_atom": 2.3, "centre_eV": -3.48, "lower_mark_eV": -4.6, "upper_mark_eV": -1.8}, "O 2p": {"electrons_per_atom": 4.8, "centre_eV": -1.92, "lower_mark_eV": -3.8, "upper_mark_eV": -0.4}}, "shares_within_0.3_eV_of_the_valence_band_top_percent": {"O 2p": 94, "La 4f": 2, "La 5d": 1, "Ti 3d": 1, "the rest": 2}, "shares_within_0.3_eV_of_the_conduction_band_bottom_percent": {"Ti 3d": 83, "O 2p": 9, "La 5d": 4, "La 4f": 3, "the rest": 1}, "shares_of_the_highest_filled_state_percent": {"O 2p": 95, "La 4f": 2, "La 5d": 1, "the rest": 1}, "shares_of_the_lowest_empty_state_percent": {"Ti 3d": 83, "O 2p": 8, "La 5d": 7, "La 4f": 2}}, "ground_state": {"method": "r²SCAN", "program": "our DFT code", "energy_above_hull_meV_per_atom": 7, "magnetic_order": "none"}, "run_times": {"this_property": ["Our DFT code, r²SCAN single point with density of states (34 atoms, 105 k-points, 420-point k-mesh for the density of states): 2.5 min on 16 vCPUs (AMD EPYC)."]}}